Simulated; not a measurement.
{"formula": "Na3YBi2S6", "space_group": "C2/m", "property": "refractive index and optical absorption", "method": {"name": "r²SCAN with spin–orbit coupling, by independent particles, with the shift that would give HSE06's gap without the coupling, and without excitons, local fields or phonons", "program": "dft", "known_error": "In our tests it missed 15 measured gaps of compounds of Tl, Pb or Bi by 0.4 eV on average, mostly too low, and eight refractive indices were 4% too high."}, "notes": ["Each transition is smeared by 0.1 eV, which limits how well an onset is placed.", "The remaining notes are on the crystal's structure and ground state.", "Without spin–orbit coupling, the gap in r²SCAN of a compound of Pb, Bi or Po can be far wider than the real one, as it is in PbTe and Bi₂Te₃.", "With spin–orbit coupling a gap in r²SCAN is usually too narrow, so it needn't be nearer the real one than the gap without."], "values": {"refractive_index_at_long_wavelengths": 2.73, "electronic_permittivity": 7.43, "refractive_index_at_589_nm": 3.14, "refractive_index_at_589_nm_by_polarisation": {"perpendicular to the ab plane": 2.85, "along a": 3.27, "along b": 3.28}, "birefringence_at_long_wavelengths": 0.25, "birefringence_at_589_nm": 0.43, "abbe_number": null, "onset_of_direct_absorption_at_1_per_μm_eV": 2.41, "onset_above_band_gap_eV": 0.28, "onset_of_direct_absorption_at_10_per_μm_eV": 2.55, "direct_absorption_at_589_nm_per_μm": 0, "efficiency_of_an_ideal_solar_cell_0.5_μm_thick_by_direct_absorption_percent": 12.8}, "structure": {"cell": {"a": 6.983, "b": 12.095, "c": 7.074, "beta": 109.23}, "sites": [["Na", "2a", 0, 0, 0], ["Na", "4g", 0, 0.3293, 0], ["Y", "2d", 0, 0.5, 0.5], ["Bi", "4h", 0, 0.1662, 0.5], ["S", "4i", 0.2521, 0, 0.7347], ["S", "8j", 0.2412, 0.337, 0.7344]], "relaxed_in": "r²SCAN", "starting_structure": "a calculated one from the Alexandria database"}, "ground_state": {"method": "r²SCAN", "program": "dft", "energy_above_hull_meV_per_atom": 0, "magnetic_order": "none"}, "notes_on_the_results": {"notes": ["Every transition is moved up by 0.33 eV, which without the coupling would make the least direct gap 2.95 eV, as in HSE06. The coupling narrows r²SCAN's least direct gap by 0.62 eV, to 2.00 eV, which the shift makes 2.33 eV. It narrows r²SCAN's band gap by 0.63 eV, and the same change turns the 2.76 eV in HSE06 into 2.13 eV.", "The polarisations' onsets lie close together: their spread, from where one reaches 1 per μm to where all do, is 0.05 eV.", "Up to 9 eV, the mean ε₂, smoothed by 0.1 eV, has peaks of 6.5 at 2.7 eV, 10 at 3.6 eV, 11 at 5.4 eV and 5.9 at 7.2 eV.", "The mean index rises by 0.8559 from 656 to 486 nm, for an Abbe number of 2.5, which doesn't count, since the crystal absorbs at or near those wavelengths.", "Sunlight (AM1.5G) offers 11.8 mA/cm² above the band gap of 2.13 eV, of which a film 500 nm thick on a mirror, with no reflection at its front, absorbs 7.7 by direct transitions. With only the radiative loss of a perfect absorber with that gap, a film's efficiency would be 12.8%.", "Without the coupling, by the same functional and shift, absorption would reach 1 per μm at 3.22 eV, which is 0.46 eV above its band gap of 2.76 eV; the index at 589 nm would be 2.86; the Abbe number would be 8.9; a film's efficiency would be 2.6%."]}, "run_times": {"this_property": ["r²SCAN single point (12 atoms, 32 k-points): 6 s on 4 vCPUs (AMD EPYC).", "HSE06 single point with band energies (12 atoms, 36 k-points, bands at 7 k-points): 15 s on 16 vCPUs (AMD EPYC).", "r²SCAN+SOC single point with band energies (12 atoms, 32 k-points, with a search for the band edges over many further k-points): 17 s on 16 vCPUs (AMD EPYC).", "r²SCAN+SOC single point with independent-particle optics (12 atoms, 45 k-points, 1,215-point k-mesh for the optics, 220 bands): 4.9 min on 16 vCPUs (AMD EPYC).", "r²SCAN single point with independent-particle optics (12 atoms, 45 k-points, 1,215-point k-mesh for the optics, 110 bands): 46 s on 16 vCPUs (AMD EPYC).", "r²SCAN single point with independent-particle optics (12 atoms, 63 k-points, 110 bands, k·p interpolation between the k-points): 42 s on 4 vCPUs (AMD EPYC).", "Together these used 1.7 vCPU-hours."]}}